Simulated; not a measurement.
{"material": "amorphous SiO₂/largely crystalline HfO₂ with an oxide layer of 50% Nb and 50% Ta", "family": "dipole layers between amorphous silica and largely crystalline hafnia", "design": {"dopant": "Nb", "codopant": "Ta", "share": 50}, "added_cations_1e14_per_cm2": {"Nb": 3.63, "Ta": 3.63}, "method": "Learned potentials made this structure. NEP89 quenched the two films, and PET-MAD relaxed them, and then, with every mass set to 25 u, melted the middle of the stack at 5000 K, held it at 3200 K for 4.5 ps, cooled it to 1400 K in 9 ps and then to 100 K, and relaxed it. r²SCAN in our DFT code at 500 eV (PAW, Γ point, dipole correction) then relaxed it for up to 12 steps, towards 0.12 eV/Å. Atoms tagged 0 stayed where the potentials put them, and those tagged 2 moved as one body. The undoped stacks' and crystalline oxides' values were calculated beforehand in our DFT code, with the same PAW files. A threshold shift is the vacuum step of a blank, which is the same stack with a layer of HfO₂, less this stack's.", "check_against_measurements": {"summary": "This method missed its check against measured shifts twice. At first, against the stack with no layer, only three of La, Al, Y, Mg and Sc had the right sign, where four were asked. The blank was brought in after that, and Ti, Ta, Sr and three lanthanides were tried, the last with Y standing in for them in the melt. Differences between layers were then 0.32 V off (root mean square), where 0.25 was allowed and predicting no change gives 0.44. Against the blank, ten of the 11 shifts were too negative, and two of the three measured as positive weren't reproduced. The most negative shift was about twice the largest reported for it, and for the four new elements with negative measured shifts, differences were no better than predicting none. So the check supports a large change's direction, and not its size. Most measured doses are unknown, and two values are inferred from abstracts. The other elements, and the gap, thickness and energy, are unchecked.", "properties": {"threshold shift": {"bar": "missed, with differences between layers 0.32 V off, where 0.25 was allowed and predicting no change gives 0.44, and two of three measured positive shifts not reproduced", "least_change_taken_as_resolved": "0.75 V"}}}, "limits": "There is no silicon channel, gate metal or fixed charge, and the layer was put at the interface by hand. The potentials have no explicit long-range electrostatics. PET-MAD's energies favour large dipoles more than r²SCAN's do, so it probably exaggerates differences between layers. The slab's free faces can set its gap. The melt's height is fixed by an assumed volume for each oxide, which the added thickness mostly repeats.", "zero_of_the_shifts": "The blank only adds HfO₂ to HfO₂, which should shift nothing, yet its vacuum step lies 0.26 ± 0.05 V from that of the stack with no layer, for an unknown cause. So the zero of these shifts is unsure by about that much, and those from the blank were mostly more negative than the measured ones. This layer's mean shift is negative from the blank and positive from the stack with no layer, so the calculation doesn't show which way it moves a threshold.", "cells": 128, "threshold_shift_V": {"mean": -0.201, "standard_error": 0.067}, "added_thickness_angstrom": {"mean": 3.361, "standard_error": 0.022}, "slab_gap_r2SCAN_plus_HSE06_opening_eV": {"mean": 4.347, "standard_error": 0.032}, "energy_per_cation_from_crystalline_oxide_eV": {"mean": 0.111, "standard_error": 0.033}, "single_cells_shifts_V": [0.89, -0.38, -0.39, -0.32, -0.42, 1.34, -0.38, -0.42, -0.37, -0.32, -1.27, 0.53, -2.46, 0.19, -0.34, -0.68, -0.91, -0.49, 0.47, -0.29, -0.07, 0.49, 0.53, -0.28, 0.2, 1.82, -0.85, -0.26, -0.67, 0.02, -0.09, -1.28, -0.71, 0.04, 0.37, -1.74, -0.3, -0.02, -0.08, 0.17, -0.31, -2.06, -1.34, 1.47, -1.54, -0.59, -0.62, 0.78, 0.52, 0.49, -0.51, 0.25, 0.52, -0.42, 0.54, -0.4, -0.83, -0.45, 0.16, -0.94, -0.14, 0.55, -0.56, 0.33, 1.01, -0.02, 1.12, -1.86, -0.02, 0.29, -0.94, 0.35, 0.99, -0.26, 0.35, -0.61, 0.42, -1.69, -1.03, -0.73, -0.93, 0.16, 0.19, -0.06, -0.11, -0.34, -0.42, 0.17, -0.7, 0.18, 0.6, 0.47, 0.52, 0.31, 0.85, 0.89, -0.78, 0.67, -0.42, -0.6, -1.47, -0.52, 0.53, 0.6, 0.75, 0.68, -1.17, -0.38, -0.92, -1.3, -0.51, -0.55, -1.16, -1.12, -0.42, 0.44, -0.16, -1.55, 0.21, 0.48, -0.56, -0.46, 0.84, -0.51, -1.34, 0.39, 0.46, -1.24], "report": "Means over 128 cells, each ± its standard error. Learned potentials melted, quenched and relaxed them, and r²SCAN relaxed their middles further.\nThreshold shift from the blank: −0.20 ± 0.07 V. Single cells scatter by 0.76 V, with quartiles of −0.61, −0.28 and +0.40 V.\nThat is a dipole of −0.07 ± 0.02 D for each added cation, counted positive where the hafnia's side is positive.\nFrom the stack with no layer, the shift would be +0.06 ± 0.07 V. The check against measurements didn't settle which zero is better. Of its oxygens, 21% also bind Si and 51% Hf. Its depths have a standard deviation of 1.8 Å.\nTa: effective coordination number 5.0, with Ta–O bonds of 1.94 Å. Of its oxygens, 21% also bind Si and 52% Hf. Its depths have a standard deviation of 1.8 Å.\nAgainst the stack with no layer, Si–O–Si bridges change by −0.5 ± 0.2 a cell, and oxygens on just one Si by +1.1 ± 0.4. Against the blank, whose HfO₂ itself opens about two bridges, they change by +1.5 ± 0.2 and −3.0 ± 0.3.\nThickness added to the stack with no layer: +3.36 ± 0.02 Å. The melt was held 3.20 Å taller, by an assumed 44.0 Å³ for each added cation with its oxygen, so this thickness mostly repeats an input.\nGap of the whole slab: 4.35 ± 0.03 eV, against 5.09 in the blank. It is r²SCAN's mean of 3.25 eV, plus the 1.09 eV that HSE06 adds in 4 of the cells.\nIn r²SCAN the highest filled state lies 95% on O, with 35% in the two unmelted outer layers. In r²SCAN the lowest empty state lies 55% on Nb, 33% on O, 7% on Ta, with 2% in the two unmelted outer layers. A state's shares are as our DFT code divides it among the atoms, and another division would give other shares.\nEnergy to take in a cation from Nb₂O₅ (space group 15, relaxed in r²SCAN in VASP) and Ta₂O₅ (space group 15, relaxed in r²SCAN in VASP): +0.11 ± 0.03 eV. It includes what the fast quench leaves in the glass.\nr²SCAN's root mean square force on the melted atoms was 0.18 eV/Å before it relaxed them. The largest force left in a cell has a median of 0.10 eV/Å, and is at most 1.60.", "run_times": ["melt and quench of 2 cells with the learned potential PET-MAD, 64 runs (172 atoms): 2,566 to 5,999 s each on 4 vCPUs (AMD EPYC, Intel Xeon).", "r²SCAN relaxation in our DFT code, 128 runs (172 atoms): 135 to 1,030 s each on 16 vCPUs (AMD EPYC, Intel Xeon).", "HSE06 single point in our DFT code, 4 runs (172 atoms): 442 to 1,088 s each on 16 vCPUs (AMD EPYC, Intel Xeon)."]}